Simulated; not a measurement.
{"formula": "LaBS3", "space_group": "P2_1/m", "property": "relaxed structure and formation energy", "method": {"name": "r²SCAN", "program": "dft", "known_error": "On compounds other than oxides and halides in our tests, it missed measured formation enthalpies by 0.06 eV per atom and volumes by 1.6% on average. Its competing phases and elements may have used any of our builds. Put on one zero, their energies agreed within 0.13 meV per atom in nine of ten, but about one magnetic run in fifty ended in another state."}, "notes": ["A learned potential took the relaxation's first steps, and DFT finished it. No distortion of lower symmetry was looked for, except any that an order of spins or orbitals brings, so the crystal may be unstable against one.", "The hull is built from a list of measured and predicted phases of these elements, in the same method. Most of those were relaxed by a learned potential and then loosely by DFT, which in a few left the potential's cell as it was.", "A label such as S1 counts that element's sites, in the structure's order.", "The gap in r²SCAN is typically 20 to 30% too narrow, by our tests."], "values": {"formation_energy_eV_per_atom": -1.491, "energy_above_hull_meV_per_atom": 66, "cohesive_energy_eV_per_atom": 5.29, "band_gap_eV": 1.7, "gap_is_direct": false, "least_direct_gap_eV": 1.72, "density_g_per_cm3": 3.71, "volume_Å3_per_atom": 21.99, "magnetic_order": "none", "dimensions_of_bonding": 3, "is_polar": false, "nearest_neighbours_Å": {"B–S": 1.8, "La–S": 2.95}, "neighbours": {"La": "9 S at 2.95 to 3.23 Å", "B": "3 S (2 at 1.80 and 1 at 1.81 Å)", "S1": "1 B at 1.81 Å and 3 La (1 at 2.95 and 2 at 3.23 Å)", "S2": "1 B at 1.80 Å and 3 La (1 at 2.99, 1 at 3.05 and 1 at 3.19 Å)"}, "shortest_distances_of_other_pairs_Å": {"La–B": 3.18}, "lowest_mixture_of_other_formulas": [{"formula": "B2S3", "space_group": "Cm", "share_of_atoms": 0.5, "formation_energy_eV_per_atom": -0.5, "structure_is_from": "our own calculations"}, {"formula": "La2S3", "space_group": "Pnma", "share_of_atoms": 0.5, "formation_energy_eV_per_atom": -2.517, "structure_is_from": "the Materials Project"}], "energy_above_that_mixture_meV_per_atom": 17}, "measured": ["Measured on LaBS3 (Pna21): band gap 3.18 eV.", "Measured on LaBS3 (Pna21): band gap 2.9 eV (powder, diffuse reflectance)."], "structure": {"cell": {"a": 5.377, "b": 6.184, "c": 7.007, "beta": 109.31}, "sites": [["La", "2e", 0.1521, 0.25, 0.2939], ["B", "2e", 0.2138, 0.25, 0.7609], ["S", "2e", 0.9316, 0.25, 0.8481], ["S", "4f", 0.3188, 0.505, 0.6889]], "relaxed_in": "r²SCAN", "before_relaxation": {"source": "a calculated one from the Alexandria database", "space_group": "P2_1/m", "cell": {"a": 5.391, "b": 6.178, "c": 7.044, "beta": 108.97}, "sites": [["La", "2e", 0.1497, 0.25, 0.2942], ["B", "2e", 0.2132, 0.25, 0.7586], ["S", "2e", 0.9341, 0.25, 0.8495], ["S", "4f", 0.3178, 0.5055, 0.6854]]}}, "notes_on_the_results": {"notes": ["Through its 9 S, La shares edges with 8 La and 3 B, and corners with 2 La and 3 B. Through its 3 S, B shares edges with 3 La, and corners with 3 La.", "The formation energy is relative to double hcp La, α-rhombohedral B and orthorhombic S₈.", "The crystal lies 66 meV per atom above another structure of this formula, one built by analogy with a form of PrBS₃, in space group Pna2_1. That structure has a formation energy of −1.556 eV per atom and 21.3 Å³ per atom, and is listed with 20 atoms in its primitive cell. On its own mesh of k-points, that structure's gap is 2.8 eV in r²SCAN.", "No moments survive from a start with parallel spins.", "The band gap is indirect, from a point near k = (0.57, 0, −0.3) to a point near k = (0.4, 0, −0.6). At their nearest, the two edges' k-points lie 0.09 Å⁻¹ apart. The least direct gap lies at a point near k = (0.41, 0, −0.63). Here k is in the reciprocal axes of the conventional cell."]}, "run_times": {"relaxation_and_ground_state": ["The learned potential PET-MAD, first guess at the structure, which DFT may not use (10 atoms): 8 s on 4 vCPUs (AMD EPYC).", "r²SCAN single point, 2 runs (10 atoms): 11 s (48 k-points, spin-polarised) and 16 s (180 k-points) on 4 vCPUs (AMD EPYC).", "r²SCAN relaxation (10 atoms, 48 k-points, 7 steps): 18 s on 4 vCPUs (AMD EPYC).", "r²SCAN single point with band energies (10 atoms, 48 k-points, bands at 103 k-points): 6 s on 16 vCPUs (AMD EPYC).", "r²SCAN single point with band energies, 2 runs (10 atoms, 48 k-points): 10 s (bands at 20 k-points) and 14 s (bands at 29 k-points) on 4 vCPUs (AMD EPYC).", "Together these used 6.7 vCPU-minutes."]}}